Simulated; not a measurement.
{"formula": "TiCu2Au3", "space_group": "P4/mmm", "property": "orbital make-up of the electronic states", "method": {"name": "r²SCAN, with Löwdin's projections of the states", "program": "our DFT code", "known_error": "In our tests on 61 crystals, our DFT code and VASP agreed within 0.05 eV on a centre and 1 point on a share nine times in ten, but another choice of orbitals often changes a share by 10 to 60% of itself, and typically moves a centre by 0.1 eV, or by 0.3 for an early metal's d and 0.7 for a metal's p."}, "notes": ["Our DFT code projects the states on free atoms' orbitals, made orthogonal by Löwdin's method, and our own script averages over energy, so counts and shares are approximate.", "A shell's centre is the mean energy of the middle 80% of its filled states, over all its element's atoms, and its marks are the means around their 10% and 90% points. Its count includes its share of the bonds, so a formally empty shell has one too.", "Energies are from the Fermi level, and states are counted down to −12 eV, or −17 for Ti 3d. A shell may have gaps between its marks, so its centre is a mean and needn't be a level. Weight in a distant band can pull a mark far out, and the centre too.", "Densities of states are of both spins, and are converged to about 5%, except beside narrow peaks and in dips. Those at the Fermi level are averaged over about 0.1 eV, so beside a steep edge they take in its tail.", "The rest of the states lies in shells that aren't named, such as most elements' outer s, or in no orbital, as between the atoms. Most metals' empty p shells aren't projected on, so their neighbours' counts and shares take in part of that weight.", "These states are calculated without spin–orbit coupling, which would split Au 5d.", "The remaining notes are on the crystal's structure and ground state.", "r²SCAN can give a metal moments that are too large, or that the real one lacks, and can choose the wrong order."], "caution": "The crystal's structure or ground state is in some doubt; see the notes after the results.", "values": {"filled_shells": {"Ti 3d": {"electrons_per_atom": 2.9, "centre_eV": -1.92, "lower_mark_eV": -5.7, "upper_mark_eV": -0.2}, "Cu 3d": {"electrons_per_atom": 9.8, "centre_eV": -2.55, "lower_mark_eV": -4.7, "upper_mark_eV": -1.8}, "Au 5d": {"electrons_per_atom": 9.7, "centre_eV": -5.0, "lower_mark_eV": -6.4, "upper_mark_eV": -2.7}}, "states_at_the_fermi_level_per_eV_per_atom": 0.46, "mean_states_per_eV_per_atom_in_ranges_from_the_fermi_level": {"−1.5 to 0 eV": 0.49, "−0.3 to 0 eV": 0.44, "0 to 0.3 eV": 0.47, "0 to 1.5 eV": 0.54}, "shares_at_the_fermi_level_percent": {"Ti 3d": 47, "Au 5d": 11, "Cu 3d": 7, "the rest": 35}, "states_at_the_fermi_level_per_eV_per_atom_of_its_element": {"Ti 3d": 1.28, "Cu 3d": 0.097, "Au 5d": 0.1}}, "structure": {"cell": {"a": 3.055, "c": 9.851}, "sites": [["Ti", "1a", 0, 0, 0], ["Cu", "2g", 0, 0, 0.344], ["Au", "1d", 0.5, 0.5, 0.5], ["Au", "2h", 0.5, 0.5, 0.1826]], "relaxed_in": "r²SCAN", "starting_structure": "a calculated one from the Alexandria database"}, "ground_state": {"method": "r²SCAN", "program": "our DFT code", "energy_above_hull_meV_per_atom": 64, "magnetic_order": "ferromagnetic", "kind_of_order_is_decided_in_this_method": false}, "notes_on_the_results": {"notes": ["Within 1.5 eV of the Fermi level the density of states, per eV and atom and averaged over about 0.1 eV, is highest (0.71) at +0.95 eV. Within 1.5 eV of the Fermi level it is lowest (0.43) at −0.20 eV.", "The remaining notes are on the crystal's structure and ground state.", "The magnetic order is undecided, since the lowest states are too close to rank with confidence."]}, "run_times": {"this_property": ["Our DFT code, r²SCAN single point with density of states (6 atoms, 576 k-points, 3,087-point k-mesh for the density of states, spin-polarised): 32 s on 16 vCPUs (AMD EPYC)."]}}